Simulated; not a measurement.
{"formula": "ZnGeP2", "space_group": "I-42d", "property": "the optical frequencies, with the atoms that move in each", "method": {"name": "lattice dynamics at Γ, starting from the crystal as relaxed in rev-vdW-DF2", "program": "VASP 6.6.1", "run_in": "rev-vdW-DF2", "as_run": ["VASP calculated the vibrations at Γ from displacements in rev-vdW-DF2, for the relaxed crystal."], "in_general": "The harmonic frequencies at the zone centre of the primitive cell are calculated in the ground state's own method and magnetic order, for a metal or an insulator. They leave out the longitudinal shift, anharmonicity and the rest of the zone, so they can't show that a crystal is stable. Against 15 or more crystals' measurements, r²SCAN's and HSE06's highest frequency was typically 2 or 3% off, more if soft. Our DFT code gives the force constants, or VASP the forces on displaced atoms, from which our own scripts take them. The scripts impose the crystal's symmetry and the acoustic sum rule, and find the modes."}, "notes": ["VASP calculated the vibrations at Γ from displacements in rev-vdW-DF2, for the relaxed crystal."], "structure": {"cell": {"a": 5.472, "c": 10.786}, "sites": [["Zn", "4a", 0, 0, 0], ["Ge", "4b", 0, 0, 0.5], ["P", "8d", 0.2527, 0.25, 0.125]], "relaxed_in": "rev-vdW-DF2", "starting_structure": "a measured one from the Crystallography Open Database"}, "values": {"lowest_optical_vibration_at_Γ_in_cm⁻¹": 92, "highest_vibration_at_Γ_without_the_longitudinal_shift_in_cm⁻¹": 378}, "notes_on_the_results": {"notes": ["Optical vibrations at Γ in cm⁻¹, each with the element that has the largest share of its kinetic energy: 92 (×2, 60% Zn), 115 (48% Zn), 118 (64% Zn), 135 (×2, 52% Ge), 197 (×2, 54% Zn), 237 (65% Ge), 310 (100% P), 313 (100% P), 321 (×2, 80% P), 332 (74% P), 347 (100% P), 351 (×2, 73% P), 362 (×2, 73% P), 370 (85% P), 378 (82% P). In a polar crystal these are the transverse frequencies.", "Each element's frequency in cm⁻¹, if one of its atoms moved in every primitive cell, all in step, with the other atoms held, as a root mean square over sites and directions: Zn 171, Ge 214 and P 314. The root mean square of all the frequencies at Γ, with the three acoustic ones as zero, is 261 cm⁻¹."]}, "run_times": {"this_calculation": ["VASP, rev-vdW-DF2 forces in one displaced cell for Γ phonons, 7 runs (8 atoms, 147 k-points): 82 s to 2.6 min each on 16 vCPUs, summing to 13 min."]}}